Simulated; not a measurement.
{"formula": "Ba2ZrS4", "space_group": "I4/mmm", "property": "relaxed structure and ground state", "method": {"name": "r²SCAN", "program": "VASP 6.6.1", "in_general": "The crystal is relaxed with density functional theory in VASP, a plane-wave PAW code, using r²SCAN, a meta-GGA functional, with spin. DFT starts from a learned potential's guess (PET-MAD or PET-OMat) where that lies near the starting structure, and from the starting structure too where the guess goes far. A few collinear magnetic orders are tried wherever a moment survives, and the relaxation keeps the starting symmetry unless such an order lowers it. All this is at 0 K, for perfectly ordered crystals, without zero-point energy, spin–orbit coupling, a Hubbard U or long-range dispersion forces. VASP gives the energies, forces and stresses, and our own optimiser moves the atoms and the cell, with the stress corrected for the finite cutoff."}, "structure": {"cell": {"a": 4.981, "c": 15.828}, "sites": [["Ba", "4e", 0, 0, 0.358], ["Zr", "2a", 0, 0, 0], ["S", "4c", 0, 0.5, 0], ["S", "4e", 0, 0, 0.1631]], "relaxed_in": "r²SCAN", "starting_structure": "a calculated one from the Materials Project", "before_relaxation": {"space_group": "I4/mmm", "cell": {"a": 4.989, "c": 15.881}, "sites": [["Ba", "4e", 0, 0, 0.3582], ["Zr", "2a", 0, 0, 0], ["S", "4c", 0, 0.5, 0], ["S", "4e", 0, 0, 0.1627]]}}, "values": {"volume_Å3_per_atom": 28.05, "density_g_per_cm3": 4.18, "formation_energy_eV_per_atom": -2.233, "cohesive_energy_eV_per_atom": 5.3, "band_gap_eV": 0.93, "least_direct_gap_eV": 1.1, "magnetic_order": "none"}, "notes_on_the_results": {"notes": ["Relaxed Ba₂ZrS₄: space group I4/mmm, 7 atoms in the primitive cell, 28.05 Å³ per atom, 4.18 g/cm³", "Neighbours: Ba has 9 S (1 at 3.08, 4 at 3.35 and 4 at 3.54 Å). Zr has 6 S (4 at 2.49 and 2 at 2.58 Å) [ZrS₆ octahedron]. S1 has 2 Zr at 2.49 Å (180° apart) and 4 Ba at 3.35 Å. S2 has 1 Zr at 2.58 Å and 5 Ba (1 at 3.08 and 4 at 3.54 Å).", "Formation energy: −2.233 eV per atom, from bcc Ba (space group Im-3m), ω-Zr (space group P6/mmm, lower in r²SCAN than its usual form) and orthorhombic S₈ (space group Fddd).", "Magnetism: no moments survive from a start with parallel spins.", "Band gap (r²SCAN): 0.93 eV, indirect, from the zone-boundary point k = (0.5, 0.5, 0) to Γ. The least direct gap is 1.10 eV, at Γ. Here k is in the reciprocal axes of the conventional cell."]}, "run_times": {"this_calculation": ["VASP, r²SCAN single point, 2 runs (7 atoms): 82 s (100 k-points) and 1.9 min (32 k-points, spin-polarised, light settings) on 4 vCPUs (AMD EPYC).", "The learned potential PET-OMat, finite-difference Hessian to precondition DFT's relaxation (7 atoms): 8 s on 4 vCPUs (AMD EPYC).", "VASP, r²SCAN relaxation (7 atoms, 75 k-points, 3 steps): 6.0 min on 4 vCPUs (AMD EPYC).", "VASP, r²SCAN single point with band energies (7 atoms, 100 k-points, bands at 73 k-points): 5.4 min on 4 vCPUs (AMD EPYC).", "Together these used 59 vCPU-minutes."]}}